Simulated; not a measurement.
{"formula": "Ni2Ru2Ir5", "space_group": "P-1", "property": "Bader charges", "method": {"name": "r²SCAN, with Bader's analysis of the density", "program": "our DFT code", "known_error": "In our tests on over 100 crystals, our DFT code's and VASP's mean charges of an element differed by 0.01 e in the median, and by about 0.3 e at most, in perchlorates, where our DFT code's match a calculation with all the electrons."}, "notes": ["A Bader charge is not an oxidation state: in a salt it's usually smaller, and in an alloy it also counts how the atoms share the space.", "Our own script averages the atoms' charges, and gives any maximum of the density on a bond between two like atoms of a non-metal or metalloid to those atoms.", "Electrons between the atoms, as in an electride, count as an atom's unless the density has a maximum there.", "The values leave out spin–orbit coupling."], "structure": {"cell": {"a": 4.589, "b": 4.589, "c": 7.047, "alpha": 71.39, "beta": 71.72, "gamma": 60.13}, "sites": [["Ni", "2i", 0.2236, 0.5563, 0.3315], ["Ru", "2i", 0.3338, 0.3334, 0.0036], ["Ir", "1a", 0, 0, 0], ["Ir", "2i", 0.1065, 0.7761, 0.6689], ["Ir", "2i", 0.4395, 0.1155, 0.667]], "relaxed_in": "r²SCAN", "starting_structure": "a calculated one from the Alexandria database"}, "values": {"mean_charges_e": {"Ni": 0.25, "Ru": 0.23, "Ir": -0.19}, "mean_basin_volumes_Å3": {"Ni": 9.8, "Ru": 12.7, "Ir": 14.9}}, "ground_state": {"method": "r²SCAN", "program": "our DFT code", "energy_above_hull_meV_per_atom": 56, "magnetic_order": "none"}, "run_times": {"this_property": ["Our DFT code, r²SCAN single point with Bader charges (9 atoms, 792 k-points): 48 s on 16 vCPUs (Intel Xeon)."]}}